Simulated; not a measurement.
{"formula": "MnCuGa", "space_group": "P-62m", "property": "altermagnetism and spin splitting", "method": {"name": "r²SCAN", "program": "dft", "known_error": "Its classing of a given order agreed with a second analysis for all 137 antiferromagnets in our tests, so it is as sure as the calculated order and structure."}, "notes": ["The remaining notes are on the crystal's structure and ground state.", "r²SCAN can give a metal moments that are too large, or that the real one lacks, and can choose the wrong order.", "r²SCAN's large moments on Mn made several metals' volumes over 5% too large in our tests."], "caution": "The crystal's structure or ground state is in some doubt; see the notes after the results.", "structure": {"cell": {"a": 7.045, "c": 2.88}, "sites": [["Mn", "3f", 0.3699, 0, 0], ["Cu", "1a", 0, 0, 0], ["Cu", "2d", "1/3", "2/3", 0.5], ["Ga", "3g", 0.7035, 0, 0.5]], "relaxed_in": "r²SCAN", "starting_structure": "a calculated one from the Alexandria database"}, "values": {"is_altermagnet": false, "largest_spin_moment_within_a_sphere_μB": 3.81}, "ground_state": {"method": "r²SCAN", "program": "dft", "energy_above_hull_meV_per_atom": 32, "magnetic_order": "antiferromagnetic"}, "notes_on_the_results": {"notes": ["In the calculated order, spins are parallel out to 2.88 Å, and opposed in 2/3 of the Mn–Mn pairs at 3.86 Å and in none at 4.51 Å. The real crystal's pattern can be another.", "It isn't an altermagnet, since a translation takes one spin's atoms to the other's, which makes the two spins' bands the same at every k-point. None of the orders that were searched is one.", "The remaining notes are on the crystal's structure and ground state.", "The crystal lies 32 meV per atom above another structure of this formula, one from Alexandria in space group P6_3/mmc.", "In its magnetic order, a distortion strains the crystal by up to 0.3% and shifts atoms by up to 0.02 Å, which is averaged out in the structure that is given."]}}